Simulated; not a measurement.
{"formula": "Ba2Cu2O3", "space_group": "C2/m", "property": "vacancy", "of": {"defect": "Ba vacancy", "charge": 0}, "method": {"name": "r²SCAN supercell, relaxed in a fixed cell", "program": "dft", "known_error": "In 25 pure metals the vacancy's energy was 0.3 eV from the measured one on average and up to 1.1 eV off, and five vacancies other than O's in compounds with a gap were 0.2 to 1.1 eV too low; no alloy or metallic compound was checked, and of magnetic compounds only two oxides, whose O vacancies were 0.3 and 0.9 eV too high."}, "notes": ["It is in a supercell of 63 atoms that repeats every 11.4 Å.", "In the compound the chemical potential of Ba is at most its element's, and wherever it is lower, the vacancy costs less by as much.", "Only the neutral defect was calculated, though in a crystal with a gap a charged one may cost less.", "The remaining notes are on the crystal's structure and ground state.", "r²SCAN binds monovalent Cu in oxides too weakly against divalent Cu and the metal, by about 0.1 eV for each Cu atom in our test against measurement. So it makes Cu₂O unstable against CuO and Cu, though the real one is stable.", "r²SCAN puts Cu's and Ag's filled d levels too high, so such a compound's gap is typically 0.8 to 1.5 eV too narrow, and can close."], "caution": "Some of these results are doubtful; see the notes after them.", "values": {"formation_energy_with_its_atom_put_in_its_element_eV": 6.65, "the_same_with_no_atom_moved_eV": 7.57, "element_as": "bcc Ba (space group Im-3m)", "change_of_net_moment_muB": 2.0}, "structure": {"cell": {"a": 13.34, "b": 4.073, "c": 5.584, "beta": 103.07}, "sites": [["Ba", "4i", 0.3659, 0, 0.7061], ["Cu", "4i", 0.0839, 0, 0.7866], ["O", "2a", 0, 0, 0], ["O", "4i", 0.17, 0, 0.59]], "relaxed_in": "r²SCAN", "starting_structure": "a calculated one from the Alexandria database"}, "ground_state": {"method": "r²SCAN", "program": "dft", "energy_above_hull_meV_per_atom": 41, "magnetic_order": "none"}, "notes_on_the_results": {"notes": ["Relaxing moves the nearest atoms: 5 O by 0.30 to 0.63 Å outwards. The only distance that shortens by 0.4 Å or more, to under 3.6 Å, is Cu–O, from 3.56 to 3.13 Å.", "The crystal's gap in r²SCAN is 2.17 eV, and the vacancy leaves 2.0 empty states about 0.1 eV above the valence band.", "Many real oxides, nitrides and halides trap a hole on one or two anions beside a cation's vacancy, and a functional without exact exchange tends to spread it. So such a vacancy's empty levels may lie much deeper in the gap, and nothing here shows that it is a shallow acceptor.", "A learned potential (PET-OMat) gave DFT its first guess, and found no other low minimum by pushing the atoms around this vacancy. From the undistorted crystal, DFT reached the same energy. Two further starting structures for DFT had a new bond between two of the vacancy's anions. Those gave no clearly lower form."]}, "run_times": {"this_property": ["The learned potential PET-OMat, relaxations of a supercell with a vacancy (62 atoms, 1 defect position): 91 s on 16 vCPUs (Intel Xeon).", "r²SCAN relaxation in a fixed cell, 9 runs (4 k-points): from 21 s (63 atoms, 5 steps) to 69 s (62 atoms, spin-polarised, 5 steps) on 16 vCPUs, summing to 7.3 min.", "r²SCAN single point, 18 runs (62 atoms, spin-polarised): from 27 s to 73 s (both of those: 4 k-points) on 16 vCPUs, summing to 14 min.", "r²SCAN single point, 2 runs (7 atoms): 5 s (36 k-points) and 8 s (144 k-points) on 4 vCPUs (Intel Xeon).", "Together these used 6.2 vCPU-hours.", "Its runs, timed or not, include those on the perfect crystal, but not any shared ones behind its element's energy."]}}